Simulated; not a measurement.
{"formula": "Pd2In2O7", "space_group": "Fd-3m", "property": "phonon spectrum", "method": {"name": "harmonic phonons by finite displacements in r²SCAN", "program": "The DFT code for the forces and phonopy 4.13 for the interpolation, with our own scripts for the force constants and sums", "known_error": "In our tests of r²SCAN on insulators without moments, the highest optical frequency at Γ, without any longitudinal shift, was typically 1.3% from the measured one (91 crystals) and the entropy at 298 K 1.2% (62), with nine in ten within about 6 and 4%, but one soft polar mode was 30% too low."}, "notes": ["The force constants are from frozen waves at 3 distinct wavevectors, on a superlattice that is at least 14 Å across.", "The LO–TO splitting is from Born charges and ε∞ found by perturbation theory with r²SCAN.", "The sums over the modes are given whether or not the crystal survives to each temperature, and leave out anharmonicity and thermal expansion.", "An instability between the calculated wavevectors could be missed, as could a weak one to a uniform strain.", "The Debye temperature is that of a Debye spectrum with the same mean frequency, and can lie far from the usual one, which rests on the sound waves.", "The dispersion's lines are in the reciprocal axes of the conventional cell, and run from Γ up to the wave that doubles the primitive cell. A point with * is interpolated, which is least sure for the lowest branches, and can make a real mode imaginary. At ζ = 0 the longitudinal modes have their shift for that direction.", "The remaining notes are on the crystal's structure and ground state.", "The gap of an oxide of Zn, Cd, In or tetravalent Sn in r²SCAN is often half the real one."], "structure": {"origin_choice": 2, "cell": {"a": 9.943}, "sites": [["Pd", "16c", 0, 0, 0], ["In", "16d", 0.5, 0.5, 0.5], ["O", "8b", 0.375, 0.375, 0.375], ["O", "48f", 0.3413, 0.125, 0.125]], "relaxed_in": "r²SCAN", "starting_structure": "a calculated one from the Alexandria database"}, "values": {"has_imaginary_modes": false, "highest_frequency_cm-1": 738, "optical_frequencies_at_gamma_cm-1": [95, 95, 95, 118, 118, 139, 139, 139, 157, 157, 157, 232, 232, 232, 245, 245, 245, 250, 250, 258, 258, 258, 263, 321, 334, 334, 334, 347, 347, 347, 408, 408, 408, 411, 411, 411, 436, 436, 460, 460, 460, 490, 507, 526, 526, 526, 577, 577, 577, 583, 583, 663, 663, 663, 664, 664, 664, 696, 696, 696, 720, 720, 720], "frequencies_at_zone_boundary_cm-1": {"L": [87, 87, 96, 98, 98, 126, 126, 146, 146, 152, 154, 154, 165, 187, 191, 191, 194, 207, 207, 233, 235, 235, 249, 256, 256, 292, 314, 335, 341, 341, 355, 368, 368, 380, 395, 395, 431, 431, 431, 432, 432, 444, 488, 488, 491, 508, 508, 525, 530, 536, 536, 574, 587, 587, 658, 658, 663, 684, 684, 691, 694, 694, 695, 728, 728, 733], "X": [91, 91, 99, 99, 112, 112, 113, 113, 146, 146, 157, 157, 187, 187, 204, 204, 208, 208, 218, 218, 223, 223, 241, 241, 284, 284, 318, 318, 332, 332, 370, 370, 376, 376, 406, 406, 429, 429, 431, 431, 440, 440, 483, 483, 496, 496, 512, 512, 525, 525, 553, 553, 588, 588, 657, 657, 678, 678, 686, 686, 697, 697, 712, 712, 737, 737]}, "dispersion_cm-1": {"(ζ, 0, 0)": {"ζ = 0": [0, 0, 0, 95, 95, 95, 118, 118, 139, 139, 151, 157, 157, 174, 232, 232, 232, 245, 245, 245, 250, 250, 258, 258, 258, 263, 321, 334, 334, 334, 347, 347, 349, 408, 408, 408, 411, 411, 411, 436, 436, 460, 460, 483, 490, 507, 526, 526, 526, 577, 577, 580, 583, 583, 663, 663, 663, 664, 664, 696, 696, 696, 709, 720, 720, 720], "ζ = 1/2*": [56, 56, 100, 100, 103, 112, 117, 130, 147, 147, 150, 150, 169, 180, 180, 180, 229, 233, 236, 238, 238, 252, 254, 254, 264, 278, 307, 326, 336, 354, 354, 359, 359, 381, 407, 407, 413, 413, 432, 434, 454, 454, 464, 469, 491, 506, 515, 525, 525, 561, 565, 565, 578, 590, 658, 658, 671, 673, 673, 694, 697, 697, 708, 718, 728, 728], "ζ = 1": [91, 91, 99, 99, 112, 112, 113, 113, 146, 146, 157, 157, 187, 187, 204, 204, 208, 208, 218, 218, 223, 223, 241, 241, 284, 284, 318, 318, 332, 332, 370, 370, 376, 376, 406, 406, 429, 429, 431, 431, 440, 440, 483, 483, 496, 496, 512, 512, 525, 525, 553, 553, 588, 588, 657, 657, 678, 678, 686, 686, 697, 697, 712, 712, 737, 737]}, "(ζ, ζ, 0)": {"ζ = 0": [0, 0, 0, 95, 95, 95, 118, 118, 139, 139, 151, 157, 157, 174, 232, 232, 232, 245, 245, 245, 250, 250, 258, 258, 258, 263, 321, 334, 334, 334, 347, 347, 349, 408, 408, 408, 411, 411, 411, 436, 436, 460, 460, 483, 490, 507, 526, 526, 526, 577, 577, 580, 583, 583, 663, 663, 663, 664, 664, 696, 696, 696, 709, 720, 720, 720], "ζ = 1/2*": [73, 82, 98, 101, 110, 115, 125, 137, 141, 152, 158, 160, 160, 179, 182, 189, 201, 212, 228, 231, 238, 241, 250, 255, 269, 295, 300, 318, 327, 358, 365, 365, 367, 375, 395, 407, 418, 426, 432, 433, 437, 451, 479, 489, 491, 498, 512, 522, 525, 539, 549, 576, 581, 586, 657, 658, 668, 681, 684, 691, 695, 695, 700, 721, 727, 736], "ζ = 1": [91, 91, 99, 99, 112, 112, 113, 113, 146, 146, 157, 157, 187, 187, 204, 204, 208, 208, 218, 218, 223, 223, 241, 241, 284, 284, 318, 318, 332, 332, 370, 370, 376, 376, 406, 406, 429, 429, 431, 431, 440, 440, 483, 483, 496, 496, 512, 512, 525, 525, 553, 553, 588, 588, 657, 657, 678, 678, 686, 686, 697, 697, 712, 712, 737, 737]}, "(ζ, ζ, ζ)": {"ζ = 0": [0, 0, 0, 95, 95, 95, 118, 118, 139, 139, 151, 157, 157, 174, 232, 232, 232, 245, 245, 245, 250, 250, 258, 258, 258, 263, 321, 334, 334, 334, 347, 347, 349, 408, 408, 408, 411, 411, 411, 436, 436, 460, 460, 483, 490, 507, 526, 526, 526, 577, 577, 580, 583, 583, 663, 663, 663, 664, 664, 696, 696, 696, 709, 720, 720, 720], "ζ = 1/4*": [53, 53, 95, 95, 101, 101, 122, 122, 143, 143, 156, 156, 168, 176, 199, 200, 200, 234, 234, 243, 243, 249, 256, 258, 258, 295, 308, 324, 340, 340, 353, 356, 356, 400, 400, 400, 416, 416, 419, 437, 437, 457, 476, 476, 499, 513, 513, 514, 529, 561, 561, 577, 584, 584, 659, 659, 663, 675, 675, 696, 696, 696, 699, 724, 724, 728], "ζ = 1/2": [87, 87, 96, 98, 98, 126, 126, 146, 146, 152, 154, 154, 165, 187, 191, 191, 194, 207, 207, 233, 235, 235, 249, 256, 256, 292, 314, 335, 341, 341, 355, 368, 368, 380, 395, 395, 431, 431, 431, 432, 432, 444, 488, 488, 491, 508, 508, 525, 530, 536, 536, 574, 587, 587, 658, 658, 663, 684, 684, 691, 694, 694, 695, 728, 728, 733]}}, "density_of_states": {"bin_width_cm-1": 40, "percent_of_modes": [0, 1, 9, 8, 7, 7, 6, 4, 4, 6, 9, 4, 7, 5, 5, 0, 6, 9, 4]}, "mean_frequency_cm-1": 385, "mean_frequency_by_element_cm-1": {"Pd": 278, "In": 151, "O": 482}, "debye_temperature_of_the_mean_frequency_K": 739, "widest_gap_cm-1": 65, "branch_groups": [{"branches": 54, "range_cm-1": [0, 592], "kinetic_energy_percent": {"O": 57, "In": 22, "Pd": 21}}, {"branches": 12, "range_cm-1": [657, 738], "kinetic_energy_percent": {"O": 95}}], "zero_point_energy_meV_per_atom": 71.6, "vibrational_free_energy_meV_per_atom": {"50 K": 71, "100 K": 70, "200 K": 62, "298 K": 48, "600 K": -32, "1000 K": -193}, "vibrational_entropy_J_per_K_mol_atoms": {"50 K": 0.9, "100 K": 4.0, "200 K": 11.1, "298 K": 17.7, "600 K": 32.3, "1000 K": 44.4}, "isochoric_heat_capacity_J_per_K_mol_atoms": {"50 K": 2.4, "100 K": 6.9, "200 K": 14.2, "298 K": 18.4, "600 K": 22.9, "1000 K": 24.2}, "isochoric_specific_heat_at_298_K_J_per_g_K": 0.365, "mean_on_site_force_constant_N_per_m": {"Pd": 629, "In": 191, "O": 245}, "rms_displacement_along_one_axis_at_298_K_Å": {"Pd": 0.047, "In": 0.067, "O": 0.069}, "rms_displacement_along_one_axis_at_0_K_Å": {"Pd": 0.027, "In": 0.034, "O": 0.051}}, "ground_state": {"method": "r²SCAN", "program": "dft", "energy_above_hull_meV_per_atom": 0, "magnetic_order": "none"}, "notes_on_the_results": {"notes": ["The optical frequencies at Γ are without the shift of the longitudinal modes, which takes none above the highest.", "The zone's boundary is listed only where a wave doubles the cell. The softest mode there has 82% of its kinetic energy on In, and moves the atoms mostly across the wavevector. In moves furthest."]}, "run_times": {"this_property": ["r²SCAN single point (22 atoms, 128 k-points): 12 s on 4 vCPUs (AMD EPYC).", "r²SCAN single point, 19 runs: from 17 s (22 atoms, 128 k-points) to 44 s (44 atoms, 64 k-points) on 16 vCPUs (AMD EPYC), summing to 9.3 min.", "r²SCAN DFPT permittivity and Born charges with their ground state (22 atoms, 4×4×4 k-mesh, further k-points of its own for the field's response): 15 s on 16 vCPUs (AMD EPYC).", "phonopy, phonon spectrum and thermal properties from given force constants (22 atoms): 4 s on 4 vCPUs (AMD EPYC).", "phonopy, phonon density of states from given force constants (22 atoms): 2 s on 4 vCPUs (AMD EPYC).", "phonopy, phonon dispersion from given force constants (22 atoms): 2 s on 4 vCPUs (AMD EPYC).", "Together these used 2.6 vCPU-hours."]}}